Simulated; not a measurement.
{"property": "segregation of a dopant, solute or vacancy to a planar fault", "host": "Ag", "host_structure": "fcc", "fault": "coherent twin boundary on (1 1 1)", "guest": "Se on a site of Ag", "series": ["Guests on sites of Ag at the coherent twin boundary on (1 1 1) in fcc Ag"], "definition": "A segregation energy is that of the cell with the guest at a site, less that with it at the reference, 7.1 Å from the fault's middle. A negative one means that the fault binds the guest.", "method": "r²SCAN in VASP 6.6.1, with plane waves and PAW, in a fixed periodic cell of 168 sites, in which the faults lie 17 Å apart and the guest 10.1 Å from its images. The learned potential PET-MAD, which knows no charge, relaxed 12 starts, with the guest or its neighbours pushed off each site. r²SCAN relaxed every atom, from each ideal site, with no shake to break a start's symmetry. It took the PAW files Ag and Se, and our own optimiser moved the atoms. Any Bader charges are critic2's, on VASP's grid, and any moments are within the PAW spheres. The plane waves had a cutoff of 350 eV, with Gaussian smearing of 0.2 eV, and energies are taken to zero width. It was relaxed on 4×4×1 k-points, and its energy is on 6×6×2. Each final structure was run with and without spin, on the coarser mesh, and the lower state kept. PBEsol and RPBE repeated the main sites as single points on r²SCAN's structures, at 350 and 350 eV. The structures were scaled by 0.987 for PBEsol and 1.026 for RPBE, which brings the pure host to that functional's own volume. There is no spin–orbit coupling, and no vibration or temperature. Neighbours are listed out to 3.54 Å, or to 1.22 times the nearest one's distance if that is more. The clean fault's and the perfect crystal's values are from smaller cells, with their own meshes and cutoffs.", "known_errors": "No segregation energy has been checked directly. The changes that they imply in an intrinsic fault's energy missed their check against four measured alloys of Cu and Ag, with 5 to 10% of solute: all fell, as measured, but the median error was 75% (8 mJ/m²), and the three of Cu fell too far. Wider or longer cells, or denser k-meshes, moved the energies of ten substitutional solutes in nonmagnetic elemental metals by 0.005 eV (5%) on average, and at most by 0.02. Larger cells weren't tried in compounds. A search with three times the starts and no symmetry changed one of 13 cases drawn at random, none of them an interstitial, by over 0.01 eV. That was Ni in TiN, by 0.06, which can leave its site in several directions. A metal's expansion is an estimate, corrected by the finer mesh's stress and a guessed stiffness, and can differ by 0.05 Å from its relaxed structure's. Any checks and tests that are quoted were made in another program, our DFT code, on like cells. On six nonmagnetic solutes in metals, the two programs' segregation energies differed on average by 0.005 eV (6%) in r²SCAN, and 0.006 (9%) in PBEsol and RPBE.", "segregation_energy_on_the_site_nearest_the_fault's_middle_eV": {"r2SCAN": -0.026, "PBEsol": -0.044, "RPBE": -0.016}, "agreement": "The methods agree on the sign. They span 0.028, or 98% of their mean size.", "sites": [{"height_ang": 0.0, "segregation_energy_eV": {"r2SCAN": -0.026, "PBEsol": -0.044, "RPBE": -0.016}, "r2SCAN": {"without_the_guest": {"stacking": "hexagonal", "neighbours_ang": "6 Ag at 2.904, 6 Ag at 2.909"}, "neighbours_ang": "12 Ag at 2.945", "move_off_the_site_ang": 0.0, "bader_charge_e": -0.5, "segregation_on_the_coarser_mesh_eV": -0.017}}, {"height_ang": -2.38, "segregation_energy_eV": {"r2SCAN": -0.025, "PBEsol": -0.042, "RPBE": -0.015}, "r2SCAN": {"without_the_guest": {"stacking": "cubic", "neighbours_ang": "9 Ag at 2.904, 3 Ag at 2.909"}, "neighbours_ang": "9 Ag at 2.942, 3 Ag at 2.949", "move_off_the_site_ang": 0.01, "bader_charge_e": -0.5, "segregation_on_the_coarser_mesh_eV": -0.018}}, {"height_ang": -4.75, "segregation_energy_eV": {"r2SCAN": -0.001}, "r2SCAN": {"without_the_guest": {"stacking": "cubic", "neighbours_ang": "12 Ag at 2.905"}, "neighbours_ang": "6 Ag at 2.941, 6 Ag at 2.946", "move_off_the_site_ang": 0.0, "bader_charge_e": -0.5, "segregation_on_the_coarser_mesh_eV": 0.001}}, {"height_ang": -7.12, "role": "the reference", "stands_at_eV": 0.0, "r2SCAN": {"without_the_guest": {"stacking": "cubic", "neighbours_ang": "12 Ag at 2.905"}, "neighbours_ang": "9 Ag at 2.942, 3 Ag at 2.946", "move_off_the_site_ang": 0.0, "bader_charge_e": -0.5}}], "clean_fault_r2SCAN": {"energy_mJ_per_m2": 9.3, "expansion_along_the_normal_ang": 0.01, "volume_for_each_site_ang3": 17.33}, "perfect_crystal_r2SCAN": {"space_group": "Fm-3m (225)", "unstrained_cell_to_which_the_indices_refer": {"a_ang": 4.106, "b_ang": 4.106, "c_ang": 4.106, "alpha": 90.0, "beta": 90.0, "gamma": 90.0}, "bulk_modulus_at_fixed_shape_and_sites_GPa": 103}, "structures_r2SCAN": {"about": "The atoms are those nearest the guest, in Å from it, with z along the fault's normal.", "cell_ang": [[8.711, -5.029, 0.0], [0.0, 10.058, 0.0], [0.0, 0.0, 33.229]], "at_a_height_of_0.0_ang": ["Se 0.000 0.000 0.000", "Ag 1.476 2.547 0.000", "Ag 2.944 0.005 0.000", "Ag -1.467 -2.552 0.000", "Ag 1.467 -2.552 0.000", "Ag -2.944 0.005 0.000", "Ag -1.476 2.547 0.000", "Ag 1.469 0.848 -2.409", "Ag 1.469 0.848 2.409", "Ag 0.000 -1.696 -2.409", "Ag 0.000 -1.696 2.409", "Ag -1.469 0.848 -2.409", "Ag -1.469 0.848 2.409", "Ag -2.911 -1.681 -2.386", "Ag -2.911 -1.681 2.386", "Ag 2.911 -1.681 -2.386", "Ag 2.911 -1.681 2.386", "Ag 0.000 3.362 -2.386", "Ag 0.000 3.362 2.386", "Ag -4.351 -2.512 0.000", "Ag 0.000 5.025 0.000", "Ag 4.351 -2.512 0.000", "Ag 2.902 3.353 -2.386", "Ag 2.902 3.353 2.386", "Ag 4.355 0.837 -2.386", "Ag 4.355 0.837 2.386", "Ag -1.453 -4.190 -2.386", "Ag -1.453 -4.190 2.386", "Ag 1.453 -4.190 -2.386", "Ag 1.453 -4.190 2.386"], "at_the_reference": ["Se 0.000 0.000 0.000", "Ag 1.470 2.547 -0.001", "Ag 2.941 0.000 -0.001", "Ag -1.470 -2.547 -0.001", "Ag 1.470 -2.547 -0.001", "Ag -2.941 0.000 -0.001", "Ag -1.470 2.547 -0.001", "Ag -1.469 -0.848 2.408", "Ag 1.469 -0.848 2.408", "Ag 0.000 1.697 2.408", "Ag 1.470 0.848 -2.408", "Ag 0.000 -1.697 -2.408", "Ag -1.470 0.848 -2.408", "Ag 2.913 1.682 2.386", "Ag 0.000 -3.364 2.386", "Ag -2.913 1.682 2.386", "Ag -2.913 -1.682 -2.387", "Ag 2.913 -1.682 -2.387", "Ag 0.000 3.364 -2.387", "Ag 4.355 2.515 -0.001", "Ag 0.000 -5.029 -0.001", "Ag -4.355 2.515 -0.001", "Ag -4.354 -0.835 2.380", "Ag -2.901 -3.353 2.380", "Ag 2.901 -3.353 2.380", "Ag 4.354 -0.835 2.380", "Ag -1.454 4.189 2.380", "Ag 1.454 4.189 2.380", "Ag 2.901 3.353 -2.381", "Ag 4.354 0.835 -2.381"]}, "run_times": ["r²SCAN relaxation of the perfect crystal, in VASP (1 atoms): 360 s on 16 vCPUs (AMD EPYC).", "r²SCAN relaxation of a fault, with single points of it and of the perfect crystal, in VASP (14 atoms): 1,988 s on 32 vCPUs (AMD EPYC).", "a search of a guest's sites and forms on the learned potential PET-MAD (168 atoms): 59 s on 16 vCPUs (AMD EPYC).", "r²SCAN runs of the wide cell without a guest, in VASP, 2 runs (168 atoms): 4,215 to 20,328 s each on 32 vCPUs (AMD EPYC, Intel Xeon).", "r²SCAN relaxation and single point of a guest at one site, in VASP, 4 runs (168 atoms): 9,125 to 14,178 s each on 32 vCPUs (AMD EPYC).", "PBEsol search for the perfect crystal's volume, in VASP (1 atoms): 79 s on 16 vCPUs (AMD EPYC).", "PBEsol single points on r²SCAN's structures, in VASP, 3 runs (168 atoms): 5,284 to 6,975 s each on 32 vCPUs (AMD EPYC).", "RPBE search for the perfect crystal's volume, in VASP (1 atoms): 108 s on 16 vCPUs (AMD EPYC).", "RPBE single points on r²SCAN's structures, in VASP, 3 runs (168 atoms): 4,932 to 7,511 s each on 32 vCPUs (AMD EPYC, Intel Xeon)."]}